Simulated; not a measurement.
{"step": "MoCl5* + H* → MoCl4* + HCl*", "face": "Mo(321)", "about": "Part of a network of reactions for the thermal atomic layer deposition of Mo on itself. The slab was cut from the crystal at rev-vdW-DF2's lattice (a = 3.149 Å), and is 8.2 Å thick, with its lowest 45% of atoms held. It has narrow (110) terraces, between close-packed steps. In rev-vdW-DF2's tests of this slab with Cl, CO and an adatom, a finer k-mesh than the energies' moved an energy of adsorption by up to 0.02 eV (0.9%), a wider cell (where the site was the same) by 0.010 eV (0.5%), and more held layers by 0.007 eV (0.4%), where the percentages are of those energies' mean size.", "method": "Plane-wave PAW DFT in our DFT code. rev-vdW-DF2 made the structures and vibrations, from starts that learned potentials proposed, and r²SCAN+rVV10, optB88-vdW and RPBE are single points on those structures. optB88-vdW is close kin to rev-vdW-DF2, so their agreement shows little, and RPBE has no dispersion, so it binds large fragments too weakly. A star marks what is adsorbed. Each fragment is alone in its cell on a clean face, where a film that grows is crowded and rough. Energies are electronic, with no zero-point energy unless they say so. The slab is Mo66, with its lowest 30 atoms held, in a cell of 1.11 nm² by 25 Å, with a dipole correction. Its k-mesh is 2×2 shifted for structures and 3×3 for energies, which are extrapolated from a Gaussian smearing of 0.2 eV. Each energy had a search for lower electronic states. rev-vdW-DF2's also tested for a magnet, and the other methods have spin only where it found one. Reactants and products are each at their lowest found, and apart, from runs that aren't among those timed here. For a metal complex that any cycle doses, a whole silane, H2, O2, O3 and N2O, that is only among the forms in which it lands from the gas.", "search": "The learned potential PET-MAD began 36 scans and 80 guesses with the bonds half made, and refined the lowest.", "known_errors": ["Against 9 binding energies of H, O and small molecules on Ru, Rh and Ir, derived from measurements, the mean absolute error was 0.33 eV (29% of the mean size) in rev-vdW-DF2, 0.49 (43%) in r²SCAN+rVV10, 0.33 (29%) in optB88-vdW and 0.29 (25%) in RPBE. In rev-vdW-DF2, all of them were too strong. RPBE's error is mostly that of NH₃ and two alkanes, which it binds too weakly or not at all. In rev-vdW-DF2, 7 differences between them of over 0.2 eV (0.61 on average) were 25% off, and 100% had the right sign. So rev-vdW-DF2 missed our pass mark (0.2 eV and 25%, with differences under 50% off and 85% right in sign). Trends between faces are barely tested. No measured case had a halogen, a precursor or a large ligand, or was on Mo or a compound.", "In all 26 whole reactions that were checked against tabulated enthalpies (of metal halides, carbonyls and RuO₄), all four methods put the way from the gaseous precursor to the film too far uphill, by a mean 1.6 to 1.9 eV a molecule (47% to 57% of the mean size). Their spread doesn't show this error, and how it's shared among the steps is unknown.", "A random 162 steps were searched again on PET-MAD alone, about three times as hard and from another seed. In rev-vdW-DF2 its top was over 0.1 eV lower (about 14% of a typical barrier) in 24, and that much higher in 11. Only 10 of the lower ones were converged saddles that lead to the products, and those were at most 0.5 eV lower.", "As a test of the program alone, VASP made r²SCAN+rVV10 single points on the same structures for 1099 steps of smaller fragments without spin. Its barriers differed from our DFT code's by a mean 0.004 eV (0.6% of their mean size), and by at most 0.03."], "outcome": "Its barrier is unknown, which doesn't show that the step is slow. The search with the potential found no path from these reactants to these products.", "reaction_energy_eV": {"rev-vdW-DF2": 1.61, "r²SCAN+rVV10": 1.73, "optB88-vdW": 1.57, "RPBE": 1.49, "range": "0.24 eV, 15% of their mean size (0.16 eV without RPBE)", "signs": "agree"}, "run_times": ["a search for a fragment's poses with the learned potential PET-MAD (72 atoms): 1,555 s on 16 vCPUs (AMD EPYC).", "a search for a step's saddles with the learned potential PET-MAD (73 atoms): 1,271 s on 16 vCPUs (AMD EPYC)."]}